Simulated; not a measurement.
{"formula": "YMg2S3", "space_group": "P-3m1", "property": "Bader charges", "method": {"name": "r²SCAN, with Bader's analysis of the density", "program": "our DFT code", "known_error": "In our tests on over 100 crystals, our DFT code's and VASP's mean charges of an element differed by 0.01 e in the median, and by about 0.3 e at most, in perchlorates, where our DFT code's match a calculation with all the electrons."}, "notes": ["A Bader charge is not an oxidation state: in a salt it's usually smaller, and in an alloy it also counts how the atoms share the space.", "Our own script averages the atoms' charges, and gives any maximum of the density on a bond between two like atoms of a non-metal or metalloid to those atoms.", "Electrons between the atoms, as in an electride, count as an atom's unless the density has a maximum there."], "structure": {"cell": {"a": 3.723, "c": 9.428}, "sites": [["Y", "1a", 0, 0, 0], ["Mg", "2d", "1/3", "2/3", 0.3414], ["S", "1b", 0, 0, 0.5], ["S", "2d", "1/3", "2/3", 0.8143]], "relaxed_in": "r²SCAN", "starting_structure": "a calculated one from the Open Quantum Materials Database"}, "values": {"mean_charges_e": {"Y": 1.69, "Mg": 1.71, "S": -1.7}, "mean_basin_volumes_Å3": {"Y": 15.5, "Mg": 5.7, "S": 28.8}}, "ground_state": {"method": "r²SCAN", "program": "our DFT code", "energy_above_hull_meV_per_atom": 74, "magnetic_order": "none"}, "run_times": {"this_property": ["Our DFT code, r²SCAN single point with Bader charges (6 atoms, 882 k-points): 12 s on 4 vCPUs (AMD EPYC)."]}}